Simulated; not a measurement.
{"formula": "Sr2GaAlSe5", "space_group": "Cmc2_1", "property": "orbital make-up of the electronic states", "method": {"name": "r²SCAN+rVV10, with Löwdin's projections of the states", "program": "our DFT code", "known_error": "In our tests on 61 crystals, our DFT code and VASP agreed within 0.05 eV on a centre and 1 point on a share nine times in ten, but another choice of orbitals often changes a share by 10 to 60% of itself, and typically moves a centre by 0.1 eV, or by 0.3 for an early metal's d and 0.7 for a metal's p."}, "notes": ["Our DFT code projects the states on free atoms' orbitals, made orthogonal by Löwdin's method, and our own script averages over energy, so counts and shares are approximate.", "A shell's centre is the mean energy of the middle 80% of its filled states, over all its element's atoms, and its marks are the means around their 10% and 90% points. Its count includes its share of the bonds, so a formally empty shell has one too.", "Energies are from the valence-band top, and states are counted down to −17 eV. A shell may have gaps between its marks, so its centre is a mean and needn't be a level. Weight in a distant band can pull a mark far out, and the centre too.", "The shares of the highest filled and the lowest empty state are means over any states that are degenerate with them. Those within 0.3 eV can differ, since a flatter band nearby can outweigh that state.", "The rest of the states lies in shells that aren't named, such as most elements' outer s, or in no orbital, as between the atoms. Most metals' empty p shells aren't projected on, so their neighbours' counts and shares take in part of that weight.", "The empty d shell of Sr is projected on for the shares, and not for the counts.", "The d shell of Sr is wide enough to take in part of the neighbours' states, so its weight in the filled states can be too high.", "These states are calculated without spin–orbit coupling, which would split Se 4p.", "The remaining notes are on the crystal's structure and ground state.", "The gap in r²SCAN+rVV10 is typically 20 to 30% too narrow, by our tests."], "values": {"filled_shells": {"Ga 4s": {"electrons_per_atom": 1.0, "centre_eV": -7.11, "lower_mark_eV": -13.2, "upper_mark_eV": -4.3}, "Ga 4p": {"electrons_per_atom": 1.8, "centre_eV": null, "lower_mark_eV": null, "upper_mark_eV": -1.6}, "Al 3p": {"electrons_per_atom": 1.7, "centre_eV": null, "lower_mark_eV": null, "upper_mark_eV": -1.8}, "Se 4p": {"electrons_per_atom": 4.9, "centre_eV": -2.02, "lower_mark_eV": -4.5, "upper_mark_eV": -0.6}}, "shares_within_0.3_eV_of_the_valence_band_top_percent": {"Se 4p": 92, "Sr 4d": 4, "Ga 4p": 1, "Al 3p": 1, "the rest": 2}, "shares_within_0.3_eV_of_the_conduction_band_bottom_percent": {"Ga 4s": 23, "Se 4p": 21, "Sr 4d": 9, "Ga 4p": 7, "Al 3p": 7, "the rest": 34}, "shares_of_the_highest_filled_state_percent": {"Se 4p": 95, "Sr 4d": 3, "the rest": 2}, "shares_of_the_lowest_empty_state_percent": {"Ga 4s": 32, "Se 4p": 22, "Sr 4d": 7, "Ga 4p": 7, "Al 3p": 6, "the rest": 26}}, "structure": {"cell": {"a": 3.889, "b": 18.713, "c": 12.404}, "sites": [["Sr", "4a", 0, 0.1156, 0], ["Sr", "4a", 0, 0.1231, 0.3794], ["Ga", "4a", 0, 0.4371, 0.2329], ["Al", "4a", 0, 0.2265, 0.6575], ["Se", "4a", 0, 0.0429, 0.6222], ["Se", "4a", 0, 0.2835, 0.0216], ["Se", "4a", 0, 0.3114, 0.2926], ["Se", "4a", 0, 0.3525, 0.687], ["Se", "4a", 0, 0.4956, 0.4007]], "relaxed_in": "r²SCAN+rVV10", "starting_structure": "a calculated one from the Alexandria database"}, "ground_state": {"method": "r²SCAN+rVV10", "program": "our DFT code", "energy_above_hull_meV_per_atom": 67, "magnetic_order": "none"}, "notes_on_the_results": {"notes": ["Part of Ga 4p lies far down, among the s bands, which pull its lower mark down to −12.6 eV, and can pull its centre too, which comes out at −5.60 eV, so neither is given as a value.", "Part of Al 3p lies far down, among the s bands, which pull its lower mark down to −12.7 eV, and can pull its centre too, which comes out at −5.79 eV, so neither is given as a value."]}, "run_times": {"this_property": ["Our DFT code, r²SCAN+rVV10 single point with density of states, 2 runs (18 atoms, 147 k-points, 1,125-point k-mesh for the density of states): 3.4 to 3.5 min each on 16 vCPUs (AMD EPYC).", "Of these, the runs added for the analysis of the shells (methods run: r²SCAN+rVV10) used 55 vCPU-minutes.", "Of these, the runs added for the analysis of the band edges (methods run: r²SCAN+rVV10) used 56 vCPU-minutes.", "A calculation may also rest on runs that weren't added for it."]}}